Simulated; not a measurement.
{"formula": "C4H5NO2S2", "space_group": "P2_12_12_1", "property": "spin–orbit splittings at the band edges", "method": {"name": "r²SCAN with spin–orbit coupling", "program": "dft", "known_error": "In our tests on 11 semiconductors with no atom heavier than tellurium, r²SCAN's split-off energies were typically 5% under the measured ones (in Carrier and Wei, arXiv:cond-mat/0403409), while its gaps are usually too narrow, and its spin splittings have had only one test against measurement (Sakano et al., arXiv:1205.3005)."}, "notes": ["The bands, and so the gap, were made self-consistent with spin–orbit coupling, with no atom moved.", "Coordinates of k are in the reciprocal axes of the conventional cell.", "The remaining notes are on the crystal's structure and ground state.", "In a crystal of molecules, the gap in r²SCAN+rVV10 was typically 35 to 45% narrower than by G₀W₀ in our tests."], "values": {"r²SCAN_gap_without_the_coupling_eV": 3.14, "r²SCAN_gap_with_the_coupling_eV": 3.13, "valence_top_at": "Γ", "conduction_bottom_at": "near k = (0.33, 0, 0)", "valence_spin_splitting_meV": 0, "valence_spin_splitting_coefficient_α_eV_Å": "under 0.05", "conduction_spin_splitting_meV": 1}, "structure": {"cell": {"a": 4.928, "b": 7.615, "c": 15.862}, "sites": [["C", "4a", 0.0284, 0.1869, 0.1266], ["C", "4a", 0.0919, 0.1793, 0.2214], ["C", "4a", 0.1753, 0.0589, 0.6315], ["C", "4a", 0.1764, 0.3412, 0.0862], ["H", "4a", 0.0795, 0.6276, 0.243], ["H", "4a", 0.0857, -0.0016, 0.0295], ["H", "4a", 0.1493, 0.5875, 0.0734], ["H", "4a", 0.1894, 0.7026, 0.3837], ["H", "4a", 0.1475, 0.3063, 0.2477], ["O", "4a", 0.0357, 0.4884, 0.0932], ["O", "4a", 0.0998, 0.6702, 0.5547], ["N", "4a", 0.1252, 0.0235, 0.0912], ["S", "4a", 0.0104, 0.7257, 0.9054], ["S", "4a", 0.1216, 0.9705, 0.7316]], "relaxed_in": "r²SCAN+rVV10", "starting_structure": "a measured one from the Crystallography Open Database"}, "ground_state": {"method": "r²SCAN+rVV10", "program": "dft", "energy_above_hull_meV_per_atom": 174, "magnetic_order": "none"}, "notes_on_the_results": {"notes": ["Without the coupling, neither edge is a threefold level that lies clear of the other bands, so no split-off energy is given.", "Spins at the valence edge: the band's two branches lie within 1 meV of each other. Near Γ they have no splitting that is linear in k, or one with a coefficient under 0.05 eV Å. The fit gives about 0.006, which is too small to be resolved here.", "Spins at the conduction edge: the band's two branches lie within 1 meV of each other. The edge is a valley away from the k-points at which time reversal makes them meet, so it has no linear coefficient.", "The remaining notes are on the crystal's structure and ground state.", "Its volume ends 6% smaller than in the measured structure from which it began. The calculation leaves out thermal and zero-point expansion."]}, "run_times": {"this_property": ["r²SCAN single point, 2 runs (56 atoms): 8 s (24 k-points) and 17 s (64 k-points) on 16 vCPUs.", "r²SCAN single point with band energies, 2 runs (56 atoms, 24 k-points): 9 s (bands at 11 k-points) and 20 s (bands at 49 k-points) on 16 vCPUs (AMD EPYC).", "r²SCAN+SOC single point with band energies (56 atoms, 24 k-points, with a search for the band edges over many further k-points): 83 s on 16 vCPUs (AMD EPYC).", "Together these used 37 vCPU-minutes."]}}